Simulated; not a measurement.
{"formula": "CaLa4Si3O13", "space_group": "P6_3", "property": "spin–orbit splittings at the band edges", "method": {"name": "r²SCAN with spin–orbit coupling", "program": "dft", "known_error": "In our tests on 11 semiconductors with no atom heavier than tellurium, r²SCAN's split-off energies were typically 5% under the measured ones (in Carrier and Wei, arXiv:cond-mat/0403409), while its gaps are usually too narrow, and its spin splittings have had only one test against measurement (Sakano et al., arXiv:1205.3005)."}, "notes": ["The bands, and so the gap, were made self-consistent with spin–orbit coupling, with no atom moved.", "The remaining notes are on the crystal's structure and ground state.", "The gap in r²SCAN is typically 20 to 30% too narrow, by our tests."], "structure": {"cell": {"a": 9.653, "c": 7.143}, "sites": [["Ca", "2b", "1/3", "2/3", 0.0074], ["La", "2b", "1/3", "2/3", 0.5063], ["La", "6c", 0.0141, 0.769, 0.2539], ["Si", "6c", 0.0301, 0.6268, 0.7524], ["O", "2a", 0, 0, 0.212], ["O", "6c", 0.0713, 0.7541, 0.9237], ["O", "6c", 0.1023, 0.7379, 0.5648], ["O", "6c", 0.1285, 0.5314, 0.7724], ["O", "6c", 0.1619, 0.4906, 0.2421]], "relaxed_in": "r²SCAN", "starting_structure": "a calculated one from the Materials Project"}, "values": {"r²SCAN_gap_without_the_coupling_eV": 5.26, "r²SCAN_gap_with_the_coupling_eV": 5.25, "valence_top_at": "Γ", "conduction_bottom_at": "Γ", "valence_spin_splitting_meV": 0, "valence_spin_splitting_coefficient_α_eV_Å": "under 0.05", "conduction_spin_splitting_meV": 0, "conduction_spin_splitting_coefficient_α_eV_Å": "under 0.05"}, "ground_state": {"method": "r²SCAN", "program": "dft", "energy_above_hull_meV_per_atom": 0, "magnetic_order": "none"}, "notes_on_the_results": {"notes": ["Without the coupling, neither edge is a threefold level that lies clear of the other bands, so no split-off energy is given.", "Spins at the valence edge: the band's two branches lie within 1 meV of each other. Near Γ they have no splitting that is linear in k, or one with a coefficient under 0.05 eV Å. The fit gives about 0.020, which is too small to be resolved here.", "Spins at the conduction edge: the band's two branches lie within 1 meV of each other. Near Γ they have no splitting that is linear in k, or one with a coefficient under 0.05 eV Å. The fit gives about 0.038, which is too small to be resolved here."]}, "run_times": {"this_property": ["r²SCAN+SOC single point with band energies (42 atoms, 36 k-points, with a search for the band edges over many further k-points): 3.1 min on 16 vCPUs (AMD EPYC)."]}}